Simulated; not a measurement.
{"formula": "Cs2RbCr2Br7", "space_group": "I4/mmm", "property": "plasma frequency and Fermi velocity", "method": {"name": "r²SCAN+U+rVV10 (U = 1 eV on Cr)", "program": "The DFT code and BoltzTraP2 26.3.1", "known_error": "In our tests on 28 metals, its plasma frequencies missed the measured ones by 13% in the median and were mostly too high, most of all in the magnets Fe and FeSn, at 1.7 and 2.6 times the measured."}, "notes": ["BoltzTraP2 interpolated the bands from 157 irreducible k-points. The sums over the Fermi surface are at 300 K, without spin–orbit coupling. The plasma frequency is Drude's, unscreened. All electrons are taken to have one mean free path λ, which isn't calculated. Correlations that make electrons heavier are left out.", "These figures depend on the U, and this method can leave a real Mott insulator metallic.", "These are the figures of the magnetic order that is given, and can change much with that order.", "The remaining notes are on the crystal's structure and ground state.", "r²SCAN+U+rVV10 can choose the wrong magnetic order, or give one to a crystal that really has none."], "caution": "Some of these results are doubtful; see the notes after them.", "values": {"plasma_frequency_eV": 1.58, "rms_fermi_velocity_1e5_m_per_s": 4.17, "resistivity_times_mean_free_path_1e-16_ohm_m2": 106, "lowest_plasma_frequency_eV": 0.18, "highest_plasma_frequency_eV": 1.93, "resistivity_times_mean_free_path_along_best_axis_1e-16_ohm_m2": 71.3, "resistivity_times_mean_free_path_along_worst_axis_1e-16_ohm_m2": null, "spin_polarisation_of_current_percent": 100}, "structure": {"cell": {"a": 5.286, "c": 27.85}, "sites": [["Cs", "4e", 0, 0, 0.1815], ["Rb", "2a", 0, 0, 0], ["Cr", "4e", 0, 0, 0.4054], ["Br", "2b", 0, 0, 0.5], ["Br", "4e", 0, 0, 0.3107], ["Br", "8g", 0, 0.5, 0.0913]], "relaxed_in": "r²SCAN+U+rVV10 (U = 1 eV on Cr)", "starting_structure": "a calculated one from the Alexandria database"}, "ground_state": {"method": "r²SCAN+U+rVV10", "program": "dft", "energy_above_hull_meV_per_atom": 26, "magnetic_order": "ferromagnetic", "kind_of_order_is_decided_in_this_method": false}, "notes_on_the_results": {"notes": ["The plasma frequency is 1.93 eV in the ab plane and 0.18 along c, with a root mean square of 1.58.", "The resistivity times λ is 71.3 × 10⁻¹⁶ Ω m² in the ab plane and 3500 along c, with a harmonic mean of 106. A product of over 999 isn't given as a value, since it is only rough, and the k-mesh's noise can make it far too low.", "The mean plasma frequency is 1.58 eV for the majority spin and 0.00 eV for the minority spin, which add in squares. In these sums the two spins have 0.18 and 0.00 states per eV and atom. With one relaxation time, the current's spin polarisation is 100%, in favour of the majority spin.", "A plasma frequency under 0.2 eV may be mostly the k-mesh's noise.", "The remaining notes are on the crystal's structure and ground state.", "The magnetic order is undecided, since the lowest states are too close to rank with confidence.", "The Cr ions lie on a symmetry axis and, by a rough count from the net moment, may have their d level partly filled, and no run started from a Jahn–Teller distortion that alternates from ion to ion. So r²SCAN+U+rVV10 could have missed a gap that needs such a distortion, or an order of the orbitals or charges.", "The crystal comes out as a metal with its U, which suits insulators: a U favours moments, and an order of charges or orbitals that would open a gap can be missed."]}, "run_times": {"this_property": ["r²SCAN+U+rVV10 single point with band energies, 5 runs (12 atoms, 256 k-points, spin-polarised): from 14 s (bands at 72 k-points) to 61 s (bands at 157 k-points) on 16 vCPUs, summing to 3.4 min.", "BoltzTraP2, band interpolation and Boltzmann transport, 3 runs (12 atoms, 4 bands): from 2 s (30 irreducible k-points) to 3 s (157 irreducible k-points) on 4 vCPUs (Intel Xeon), summing to 7 s.", "Together these used 55 vCPU-minutes."]}}